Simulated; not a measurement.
{"formula": "K2InCl5·H2O", "space_group": "Pnma", "property": "surface energy and band edges", "of": {"face": "(2 1 0)", "termination": "H, with KClO at 0.65 Å beneath it as cut"}, "method": {"name": "r²SCAN on a slab, with HSE06 for the band edges that are marked so", "program": "dft", "known_error": "In our tests on ten faces, ionisation energies were on average 0.4 eV off in HSE06 and 0.8 in r²SCAN, and up to 1.1 and 1.7 too low (MgO), and seven faces' affinities 0.3 and 0.4 eV off on average, and up to 0.9 and 1.2; the surface energy is untested."}, "notes": ["The slab is bare and stoichiometric. A learned potential (PET-OMat) chose its cut and starting positions, from which r²SCAN relaxed it, with its middle held. A reconstruction may have been missed.", "The remaining notes are on the crystal's structure and ground state.", "The gap in r²SCAN is typically 20 to 30% too narrow, by our tests."], "caution": "Some of these results are doubtful; see the notes after them.", "structure": {"cell": {"a": 14.017, "b": 9.55, "c": 7.54}, "sites": [["K", "8d", 0.1522, 0.002, 0.1205], ["In", "4c", 0.3906, 0.25, 0.1911], ["O", "4c", 0.0223, 0.25, 0.4655], ["H", "8d", 0.0424, 0.1677, 0.5333], ["Cl", "4c", 0.2439, 0.25, 0.3782], ["Cl", "4c", 0.2935, 0.25, 0.9108], ["Cl", "4c", 0.4939, 0.25, 0.4662], ["Cl", "8d", 0.1033, 0.4876, 0.6945]], "relaxed_in": "r²SCAN", "starting_structure": "a measured one from the Crystallography Open Database", "slab": {"atoms": 132, "thickness_A": 17.0, "surface_cell": {"a": 7.54, "b": 23.69, "gamma": 90.0}}}, "values": {"surface_energy_J_per_m2": 0.12, "ionisation_energy_eV": 7.03, "electron_affinity_eV": 2.76, "ionisation_energy_hse06_eV": 7.63, "electron_affinity_hse06_eV": 2.55, "gap_at_face_eV": 4.26, "tensile_surface_stress_averaged_over_directions_N_per_m": 0.1, "outer_atoms_move_out_from_slab_middle_A": {"H": 0.15}}, "ground_state": {"method": "r²SCAN", "program": "dft", "energy_above_hull_meV_per_atom": 0, "magnetic_order": "none"}, "notes_on_the_results": {"notes": ["The face is weakly bound and r²SCAN lacks long-range dispersion forces, so its surface energy may be too low.", "The cut breaks 11.2 K–Cl (3.31 to 3.85 Å) bonds per nm², besides 2.2 H–Cl (2.10 Å) contacts, for the two new faces together."]}, "run_times": {"this_property": ["The learned potential PET-OMat, first guess at the structure, which DFT may not use (44 atoms): 10 s on 4 vCPUs (Intel Xeon).", "The learned potential PET-OMat, screening and relaxations of candidate slabs, 4 runs: from 4.4 min (at most 128 atoms, 1 face) to 16 min (at most 128 atoms, 8 faces) on 16 vCPUs (AMD EPYC), summing to 40 min.", "r²SCAN relaxation in a fixed cell, 7 runs (cell with vacuum): from 26 s (44 atoms, 6 k-points, 8 steps) to 94 s (132 atoms, 3 k-points, 6 steps) on 16 vCPUs, summing to 5.8 min.", "r²SCAN single point, 10 runs: from 12 s (44 atoms, 18 k-points) to 63 s (88 atoms, 3 k-points, cell with vacuum) on 16 vCPUs, summing to 4.0 min.", "r²SCAN single point, 3 runs (44 atoms): from 21 s (15 k-points) to 29 s (4 k-points, cell with vacuum) on 4 vCPUs (AMD EPYC), summing to 78 s.", "r²SCAN single point with band energies, 3 runs (cell with vacuum): from 45 s (88 atoms, 9 k-points, bands at 14 k-points) to 93 s (132 atoms, 3 k-points, bands at 10 k-points) on 16 vCPUs (AMD EPYC), summing to 3.6 min.", "r²SCAN single point with band energies (44 atoms, 8 k-points, bands at 1 k-point): 19 s on 4 vCPUs (AMD EPYC).", "HSE06 single point (44 atoms, 4 k-points): 16 s on 32 vCPUs (Intel Xeon).", "HSE06 single point, 3 runs (cell with vacuum): from 51 s (44 atoms, 4 k-points) to 2.1 min (88 atoms, 2 k-points) on 16 vCPUs, summing to 5.1 min.", "Together these used 16 vCPU-hours.", "These runs were for 4 cuts of its faces together."]}}